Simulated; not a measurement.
{"material": "amorphous Hf₄₅Si₃₄Al₁₁Y₁₀ oxide", "nominal_atomic_percent": {"Al": 3.8, "Hf": 15.54, "O": 65.46, "Si": 11.74, "Y": 3.45}, "how_its_cells_were_made": "The learned potential PET-MAD-S 1.6 cooled 6 melts of about 101 atoms (starting temperature 4000 to 4500 K) at 89 to 99 K/ps, with its pressure corrected to DFT's, to 45% of their starting temperature, and then to 300 K in a few ps. VASP, in r²SCAN+rVV10 without spin, then relaxed each glass's atoms and volume at 0 K. Springs kept the hot anions from pairing. So fast a quench leaves more disorder than a real glass has, and the composition may really crystallise or unmix.", "cell": "Number 5 of 6. One cell's values scatter about the glass's.", "atoms_in_the_cell": {"Al": 3, "Hf": 16, "O": 65, "Si": 12, "Y": 3}, "structure": {"method": "A learned potential's quench, last relaxed in r²SCAN+rVV10 by our DFT code.", "cubic_cell_side_angstrom": 10.786, "positions_angstrom": {"Al": [[10.78, 3.33, 1.42], [8.34, 5.54, 8.28], [7.98, 3.43, 10.47]], "Hf": [[2.64, 2.4, 10.04], [1.74, 5.32, 5.03], [10.18, 1.6, 4.59], [6.13, 0.63, 10.24], [4.05, 10.23, 4.82], [8.87, 6.35, 0.66], [9.13, 7.83, 6.63], [9.12, 0.88, 1.14], [1.15, 2.41, 7.09], [0.56, 5.24, 8.65], [3.04, 4.62, 1.82], [3.12, 2.4, 4.06], [6.09, 7.79, 10.12], [7.35, 6.28, 4.68], [6.38, 4.02, 2.64], [2.7, 7.42, 10.53]], "O": [[4.89, 5.74, 6.75], [4.38, 3.29, 2.77], [8.3, 4.51, 3.92], [2.22, 9.59, 5.08], [4.38, 8.26, 0.36], [7.73, 6.05, 6.64], [7.38, 1.85, 0.34], [4.89, 6.21, 9.77], [7.78, 4.54, 1.15], [6.21, 3.79, 9.98], [1.22, 0.55, 7.79], [8.32, 10.27, 10.48], [1.89, 4.0, 3.42], [1.14, 4.47, 6.73], [10.18, 7.8, 0.94], [4.28, 1.46, 5.52], [5.97, 1.23, 8.16], [3.34, 6.21, 3.57], [5.89, 4.69, 4.61], [1.81, 8.9, 0.84], [6.09, 10.53, 4.25], [1.92, 6.53, 8.96], [5.51, 9.61, 9.19], [1.12, 3.26, 8.98], [2.71, 9.51, 9.08], [4.23, 10.51, 7.03], [5.16, 5.15, 1.34], [1.38, 1.97, 5.08], [1.71, 3.16, 1.0], [4.56, 7.96, 5.31], [5.62, 3.13, 6.74], [8.39, 3.83, 8.68], [0.67, 8.53, 3.2], [8.67, 6.7, 2.96], [10.16, 2.18, 2.67], [8.51, 8.96, 8.12], [0.04, 8.29, 5.82], [4.26, 8.88, 3.07], [10.54, 10.53, 4.61], [9.89, 6.27, 7.71], [3.37, 2.21, 7.98], [2.17, 6.17, 1.06], [5.93, 6.98, 3.37], [4.27, 1.2, 10.62], [5.87, 10.28, 1.1], [9.68, 2.65, 0.22], [2.47, 6.76, 6.17], [10.62, 5.67, 4.53], [3.64, 4.09, 10.54], [3.36, 0.57, 3.23], [10.05, 5.37, 10.16], [4.27, 7.95, 7.87], [8.11, 1.37, 5.1], [10.72, 9.7, 9.34], [7.67, 6.51, 9.57], [7.22, 7.7, 0.92], [3.46, 3.98, 5.46], [7.93, 8.14, 5.06], [8.93, 0.76, 8.37], [1.69, 0.65, 10.42], [10.05, 2.45, 6.45], [6.68, 2.17, 3.08], [8.15, 0.09, 2.78], [10.56, 10.38, 1.48], [10.29, 4.94, 1.97]], "Si": [[4.97, 4.35, 5.91], [4.16, 9.5, 8.27], [4.7, 1.67, 7.18], [1.33, 10.5, 9.15], [0.7, 9.22, 4.68], [5.11, 4.78, 10.51], [4.39, 7.4, 3.71], [9.59, 5.39, 3.34], [9.14, 10.13, 9.06], [0.36, 8.89, 1.62], [7.18, 0.87, 3.87], [3.96, 7.05, 6.57]], "Y": [[3.63, 10.28, 1.27], [7.94, 2.21, 7.25], [6.86, 8.98, 2.61]]}}, "density": {"method": "The volume that VASP's r²SCAN+rVV10 gave after the learned potential's quench.", "known_error": "It was 4% from the measured density (root mean square) in 45 oxide glasses and dense films.", "g_per_cm3": 6.06}, "thermal_conductivity": {"method": "Calculated by the harmonic theory of Allen and Feldman, in r²SCAN+rVV10 without spin, by our plane-wave PAW DFT code. That relaxed the cell's atoms again at its volume, to 0.003 eV/Å, and found its force constants by perturbation theory, at 500 eV and Γ. They were interpolated to 4×4×4 wavevectors, with the long-ranged forces of the Born charges. A mode's diffusivity sums its couplings to the others by the heat flux, and we gave that sum's delta function a Gaussian's standard deviation of 1.3 meV, which is four spacings of the lower half of the modes. The modes have Bose–Einstein statistics, and the structure is frozen at every temperature. Anharmonicity, the long free paths of sound waves, any electrons' heat and a film's interfaces are left out.", "known_error": "It usually reads low, and it failed its check on films. For about 55 bulk oxide glasses at room temperature, it gave a median 0.8 of the measured value, and 0.65 to 1.1 for eight in ten. About a quarter of those were measured as diffusivities, which we multiplied by our own heat capacities. For 19 oxide and nitride films the median was 0.8 too, but that range was 0.5 to 1.6, and it predicted the changes between one laboratory's films no better than assuming none. In–Zn and In–Ga–Zn oxides read 0.45 to 0.75, and no oxide of Hf or Zr could be checked. Other temperatures are nearly unchecked, and the cold values can be much lower still, as Si₃N₄'s was at 100 K.", "at_300_k_w_per_m_k": 0.672, "along_x_y_and_z_at_300_k_w_per_m_k": [0.662, 0.677, 0.678], "by_temperature_w_per_m_k": {"100 K": 0.352, "150 K": 0.471, "200 K": 0.559, "250 K": 0.624, "300 K": 0.672, "400 K": 0.738, "500 K": 0.777, "600 K": 0.802}}, "dielectric_response": {"method": "Perturbation theory in r²SCAN+rVV10 by our DFT code, on a shifted 2×2×2 mesh, with the ions' part from the harmonic modes at Γ. One soft mode can dominate that part in a cell.", "known_error": "These weren't themselves checked against measurements. In 356 oxide cells both constants were a median 2% above those of a method in VASP, whose static constant erred by about 25% against measured oxides. That one was 1.6 to 1.8 times too high for five of nine films with much La or Zr, and only 0.4 to 0.6 of the four highest measured constants, those of Nb₂O₅, SrTa₂O₆, LaLuO₃ and a bismuth borate.", "electronic_dielectric_constant": 3.4, "static_dielectric_constant": 12.1, "mean_born_charges_e": {"Al": 2.98, "Hf": 4.7, "O": -2.12, "Si": 3.49, "Y": 3.86}}, "run_times": ["r²SCAN+rVV10 relaxation, perturbation theory with a field and Allen–Feldman sums in our DFT code (99 atoms): 605 s on 16 vCPUs (AMD EPYC)."]}